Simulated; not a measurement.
{"material": "AlN with Mg on 8.33% of the cation sites and Zr on 8.33% of the cation sites, stress-free", "wanted": "its permittivity, stiffness and piezoelectric constants", "series": ["AlN with 4 Mg on cation sites and 4 X on cation sites, in a cell of 48 formula units, stress-free: the element X changes", "AlN with n Mg on cation sites and n Zr on cation sites, in a cell of 48 formula units, stress-free: the number n changes", "Wurtzites with 4 Mg on cation sites and 4 Zr on cation sites, in a cell of 48 formula units, stress-free: the host changes", "AlN with 4 X on cation sites and 4 Zr on cation sites, in a cell of 48 formula units, stress-free: the element X changes"], "method": "Plane-wave PAW DFT in our DFT code, at 0 K, in a neutral periodic cell of 48 formula units, Al40Mg4Zr4N48, with a smooth cutoff centred at 570 eV (510 in HSE06). Structures were searched with the learned potential PET-MAD, and relaxed on the forces of r²SCAN+rVV10. The cations are in one fixed quasi-random arrangement. The cell's a and c are relaxed, and it keeps its hexagonal shape. Values in r²SCAN, PBEsol, LDA and HSE06 are each relaxed again in that functional, on its own lattice. Gaps are between the last filled and the first empty level on four k-points that include Γ, after a search for lower electronic states. Optical permittivities and Born charges are by perturbation theory, on k-points that our DFT code refines. The ions' harmonic response, the stiffness and the Berry phases are by finite differences on the k-point (¼, ¼, ¼), and in HSE06 on those four points.", "definitions": "Permittivities are relative and at fixed strain, stiffnesses are at fixed field, and piezoelectric constants are the proper ones. All are those of one domain, with no part from moving walls, hopping defects or a change of phase. Axis 3 is c, from a cation to the anion that it bonds along c, and the tensors are averaged about it. d33f = e33/C33 and e31f = e31 − e33·C13/C33 are a clamped film's, kt² = e33²/(e33² + ε₀·ε33·C33), and the sound speed is the longitudinal one at open circuit. The effective polar frequency is that at which one vibration with all the Born charges' strength would give the ions' part of the permittivity. The shifts are means along axis 3, for a field or a strain along it, and linearity is tested only there. Coordinations are Hoppe's effective ones.", "known_errors": ["Mean errors of r²SCAN+rVV10 against measurements at room temperature, with marks that were set beforehand: undoped wurtzites' stiffness, 5% on 15 values (mark 10%); undoped wurtzites' piezoelectric constants, 17% on 6 values (mark 20%); undoped wurtzites' static permittivity, 8% on 5 values (mark 15%); AlScN's stiffness, 5% on 14 values (mark 10%) and 8% on 6 changes with doping (mark 50%); AlScN's piezoelectric constants e, 10% on 11 values (mark 20%) and 22% on 2 changes with doping (mark 50%); AlScN's piezoelectric constants d, 13% on 7 values (mark 30%); d33 in wurtzite alloys other than AlScN, 57% on 4 values (mark 30%), which misses; their gain in d33, 37% on 6 changes with doping (mark 50%); AlN alloys' coupling, 36% on 7 values (mark 30%) and 65% on 2 changes with doping (mark 50%), which misses; AlN alloys' sound speed, 6% on 5 values (mark 7%) and 20% on 3 changes with doping (mark 50%); AlN alloys' static permittivity, 19% on 8 values (mark 20%); wurtzites' optical permittivity, 12% on 11 values (mark 10%) and 37% on 5 changes with doping (mark 50%), which misses.", "For AlN and its alloys alone, the sizes were off by these amounts: static permittivity −35 to +15% (9 values); constants e −13 to +24% (14 values); constants d −22 to +28% (9 values); coupling −4 to +94% (7 values); stiffness −16 to +14% (19 values); optical permittivity −6 to −3% (3 values).", "Most alloys' measured values are films' or resonators', and laboratories differ by up to about half, so that error may not all be the method's. Strained films, GaN's piezoelectric constants and hosts other than AlN, GaN and ZnO weren't checked against measurements.", "Against denser k-meshes, in three alloys, the semilocal permittivities, stiffnesses and e33 moved by 0.2% at most, and the shears' e by under 2%.", "In 8 polar cells VASP, along our DFT code's patterns of shifts, differed on average by 12.6% in the ions' part of ε33, 1.2% in e33 and 0.3% in C33.", "In 12 nitride alloys, the standard deviation between two or three quasi-random arrangements was 0 to 8% in e33, 1 to 12% in d33f and 0 to 5% in ε33."], "phases": {"wurtzite": {"static_permittivity_33": {"r²SCAN+rVV10": 11.14, "r²SCAN": 11.17, "PBEsol": 11.98, "LDA": 11.68, "HSE06": 11.15}, "static_permittivity_11": {"r²SCAN+rVV10": 8.6, "r²SCAN": 8.62, "PBEsol": 9.15, "LDA": 8.95, "HSE06": 8.52}, "optical_permittivity_33": {"r²SCAN+rVV10": 4.82, "r²SCAN": 4.79, "PBEsol": 5.28, "LDA": 5.18, "HSE06": 4.66}, "optical_permittivity_11": {"r²SCAN+rVV10": 4.57, "r²SCAN": 4.56, "PBEsol": 4.98, "LDA": 4.9, "HSE06": 4.44}, "e33_C_per_m2": {"r²SCAN+rVV10": 1.92, "r²SCAN": 1.85, "PBEsol": 2.01, "LDA": 2.1, "HSE06": 1.93}, "e31_C_per_m2": {"r²SCAN+rVV10": -0.67, "r²SCAN": -0.64, "PBEsol": -0.7, "LDA": -0.74, "HSE06": -0.66}, "e15_C_per_m2": {"r²SCAN+rVV10": -0.33, "r²SCAN": -0.31, "PBEsol": -0.35, "LDA": -0.37, "HSE06": -0.32}, "d33_pm_per_V": {"r²SCAN+rVV10": 9.0, "r²SCAN": 8.6, "PBEsol": 10.7, "LDA": 10.8, "HSE06": 9.2}, "d31_pm_per_V": {"r²SCAN+rVV10": -3.5, "r²SCAN": -3.3, "PBEsol": -4.1, "LDA": -4.2, "HSE06": -3.5}, "d15_pm_per_V": {"r²SCAN+rVV10": -3.0, "r²SCAN": -2.9, "PBEsol": -3.5, "LDA": -3.6, "HSE06": -3.0}, "d33f_pm_per_V": {"r²SCAN+rVV10": 6.31, "r²SCAN": 6.1, "PBEsol": 7.27, "LDA": 7.27, "HSE06": 6.45}, "e31f_C_per_m2": {"r²SCAN+rVV10": -1.4, "r²SCAN": -1.33, "PBEsol": -1.54, "LDA": -1.62, "HSE06": -1.42}, "thickness_coupling_kt2_percent": {"r²SCAN+rVV10": 10.9, "r²SCAN": 10.3, "PBEsol": 12.1, "LDA": 12.9, "HSE06": 11.2}, "C33_GPa": {"r²SCAN+rVV10": 304, "r²SCAN": 304, "PBEsol": 277, "LDA": 288, "HSE06": 300}, "C11_GPa": {"r²SCAN+rVV10": 353, "r²SCAN": 352, "PBEsol": 329, "LDA": 345, "HSE06": 354}, "C12_GPa": {"r²SCAN+rVV10": 142, "r²SCAN": 139, "PBEsol": 138, "LDA": 146, "HSE06": 142}, "C13_GPa": {"r²SCAN+rVV10": 116, "r²SCAN": 113, "PBEsol": 115, "LDA": 122, "HSE06": 117}, "C44_GPa": {"r²SCAN+rVV10": 107, "r²SCAN": 108, "PBEsol": 98, "LDA": 102, "HSE06": 109}, "sound_speed_along_c_km_per_s": {"r²SCAN+rVV10": 9.86, "r²SCAN": 9.85, "PBEsol": 9.51, "LDA": 9.63, "HSE06": 9.81}, "gap_eV": {"r²SCAN+rVV10": 2.92, "r²SCAN": 2.94, "PBEsol": 2.52, "LDA": 2.51, "HSE06": 3.8}, "lattice_constants_A": {"r²SCAN+rVV10": [3.174, 5.004], "r²SCAN": [3.178, 5.013], "PBEsol": [3.183, 5.007], "LDA": [3.158, 4.965], "HSE06": [3.176, 4.997]}, "what_explains_them_in_r²SCAN+rVV10": {"c_over_a": 1.576, "mean_u": 0.3864, "least_and_most_buckling_of_a_column_A": [0.33, 0.64], "volume_per_cation_site_A3": 21.83, "density_g_per_cm3": 3.508, "by_element": {"Al": {"coordination": 4.0, "bond_A": 1.896, "bader_charge_e": 2.5, "born_charge_11_33_e": [2.57, 2.73], "shift_against_N_pm_per_MV_per_cm": 0.24, "shift_against_N_pm_per_percent_of_strain": 0.98}, "Mg": {"coordination": 4.0, "bond_A": 2.055, "bader_charge_e": 1.69, "born_charge_11_33_e": [1.83, 2.07], "shift_against_N_pm_per_MV_per_cm": 0.3, "shift_against_N_pm_per_percent_of_strain": 1.48}, "Zr": {"coordination": 4.0, "bond_A": 2.056, "bader_charge_e": 2.29, "born_charge_11_33_e": [3.81, 4.2], "shift_against_N_pm_per_MV_per_cm": 0.43, "shift_against_N_pm_per_percent_of_strain": 2.18}, "N": {"coordination": 3.9, "bond_A": 1.915, "bader_charge_e": -2.41, "born_charge_11_33_e": [-2.61, -2.8]}}, "largest_shear_stress_that_the_held_shape_leaves_GPa": 0.4, "effective_polar_frequency_11_33_per_cm": [637, 544], "ions'_part_of_the_permittivity_33": {"linear": 6.32, "between fields of ±1 MV/cm": 6.31}, "with_the_ions_clamped": {"e33_C_per_m2": -0.45, "C33_GPa": 428}, "ions'_part_of_e33_C_per_m2": {"linear": 2.37, "between strains of ±0.5%": 2.37}}}}, "changes": {"from": "AlN, stress-free", "the wurtzite phase's static permittivity along c": {"r²SCAN+rVV10": 1.99, "r²SCAN": 2.0, "PBEsol": 2.19, "LDA": 2.15, "HSE06": 2.0, "methods_agree_on_the_sign": "yes"}, "the wurtzite phase's e33, in C/m²": {"r²SCAN+rVV10": 0.41, "r²SCAN": 0.39, "PBEsol": 0.42, "LDA": 0.46, "HSE06": 0.4, "methods_agree_on_the_sign": "yes"}, "the wurtzite phase's d33 with its plane clamped, in pm/V": {"r²SCAN+rVV10": 2.39, "r²SCAN": 2.29, "PBEsol": 2.79, "LDA": 2.84, "HSE06": 2.43, "methods_agree_on_the_sign": "yes"}, "the wurtzite phase's thickness coupling kt², in %": {"r²SCAN+rVV10": 4.1, "r²SCAN": 3.9, "PBEsol": 4.5, "LDA": 5.0, "HSE06": 4.1, "methods_agree_on_the_sign": "yes"}, "the wurtzite phase's C33, in GPa": {"r²SCAN+rVV10": -80, "r²SCAN": -80, "PBEsol": -77, "LDA": -83, "HSE06": -81, "methods_agree_on_the_sign": "yes"}}, "r²SCAN+rVV10_structure_of_the_wurtzite_phase": {"cell_A": [[9.523, 0.0, 0.0], [0.0, 10.996, 0.0], [0.0, 0.0, 10.007]], "fractional_positions": {"Al": "0.9997 0.9997 0.9982; 0.1656 0.2464 0.9980; 0.0018 0.1612 0.2511; 0.1641 0.4075 0.2488; 0.9986 0.9986 0.5020; 0.1629 0.2449 0.5021; 0.9996 0.1654 0.7500; 0.1637 0.4116 0.7528; 0.0059 0.5030 0.9941; 0.1597 0.7560 0.9946; 0.0022 0.6731 0.2543; 0.1623 0.9256 0.2520; 0.9963 0.5006 0.5085; 0.1606 0.7588 0.5057; 0.0002 0.6686 0.7496; 0.1652 0.9202 0.7507; 0.3324 0.0003 0.9973; 0.5013 0.2482 0.9992; 0.3317 0.1681 0.2497; 0.5015 0.4021 0.2483; 0.5030 0.2425 0.5022; 0.3341 0.1627 0.7503; 0.3326 0.4917 0.0007; 0.4992 0.7561 0.9895; 0.5014 0.9299 0.2547; 0.5032 0.7587 0.5108; 0.4982 0.9200 0.7510; 0.8325 0.2451 0.9926; 0.6661 0.1587 0.2525; 0.6694 0.9979 0.5023; 0.8333 0.2452 0.5063; 0.6650 0.1652 0.7501; 0.8353 0.4163 0.7549; 0.6624 0.4986 0.9900; 0.8396 0.7536 0.9929; 0.8364 0.9239 0.2526; 0.6725 0.4984 0.5133; 0.8369 0.7528 0.5080; 0.6701 0.6696 0.7517; 0.8358 0.9180 0.7513", "Mg": "0.3321 0.0027 0.4988; 0.5015 0.4095 0.7523; 0.3306 0.6696 0.7568; 0.6672 0.0002 0.9960", "Zr": "0.3269 0.6709 0.2273; 0.3325 0.4955 0.4953; 0.8382 0.4121 0.2423; 0.6686 0.6745 0.2466", "N": "0.9992 0.0026 0.1895; 0.1615 0.2471 0.1890; 0.9971 0.1648 0.4414; 0.1468 0.4099 0.4373; 0.9988 0.0028 0.6910; 0.1646 0.2478 0.6925; 0.0000 0.1660 0.9401; 0.1660 0.4134 0.9438; 0.0158 0.5102 0.1868; 0.1501 0.7636 0.1866; 0.9987 0.6642 0.4436; 0.1531 0.9145 0.4367; 0.0003 0.4994 0.6972; 0.1545 0.7576 0.6919; 0.0012 0.6656 0.9396; 0.1650 0.9191 0.9428; 0.3311 0.0028 0.1936; 0.5032 0.2418 0.1916; 0.3315 0.1838 0.4355; 0.5201 0.4100 0.4394; 0.3304 0.9991 0.7024; 0.4994 0.2353 0.6869; 0.3326 0.1680 0.9439; 0.4976 0.4155 0.9563; 0.3333 0.4819 0.2022; 0.5010 0.7697 0.1822; 0.3334 0.6806 0.4415; 0.5121 0.9134 0.4401; 0.3209 0.4938 0.6920; 0.5109 0.7546 0.6961; 0.3294 0.6632 0.9758; 0.4883 0.9141 0.9378; 0.6700 0.9985 0.2021; 0.8341 0.2358 0.1868; 0.6709 0.1647 0.4428; 0.8343 0.4152 0.4496; 0.6701 0.9994 0.6937; 0.8344 0.2513 0.6949; 0.6662 0.1784 0.9364; 0.8368 0.4176 0.9521; 0.6554 0.4958 0.1847; 0.8470 0.7580 0.1872; 0.6687 0.6648 0.4526; 0.8350 0.9143 0.4436; 0.6790 0.5053 0.6988; 0.8353 0.7509 0.6951; 0.6684 0.6681 0.9490; 0.8460 0.9122 0.9374"}}, "run_times": ["one phase's search with PET-MAD, and its r²SCAN+rVV10 relaxations in our DFT code (96 atoms): 162 s on 4 vCPUs (AMD EPYC).", "one phase's search with PET-MAD, and its r²SCAN+rVV10 relaxations in our DFT code (96 atoms): 140 s on 8 vCPUs (AMD EPYC).", "r²SCAN+rVV10 relaxations and responses to fields and strains, for 1 phase, in our DFT code (96 atoms): 763 s on 8 vCPUs (AMD EPYC).", "the phases relaxed again in r²SCAN, in our DFT code, with steps from PET-MAD (96 atoms): 36 s on 4 vCPUs (AMD EPYC).", "r²SCAN relaxations and responses to fields and strains, for 1 phase, in our DFT code (96 atoms): 472 s on 8 vCPUs (AMD EPYC).", "the phases relaxed again in PBEsol, in our DFT code, with steps from PET-MAD (96 atoms): 31 s on 4 vCPUs (AMD EPYC).", "PBEsol relaxations and responses to fields and strains, for 1 phase, in our DFT code (96 atoms): 487 s on 8 vCPUs (AMD EPYC).", "the phases relaxed again in LDA, in our DFT code, with steps from PET-MAD (96 atoms): 41 s on 4 vCPUs (AMD EPYC).", "LDA relaxations and responses to fields and strains, for 1 phase, in our DFT code (96 atoms): 250 s on 8 vCPUs (AMD EPYC).", "HSE06 relaxations and responses to fields and strains, for 1 phase, in our DFT code (96 atoms): 120 s on one H100."]}